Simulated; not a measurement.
{"formula": "Ni2PtS4", "space_group": "Imma", "property": "electric field gradients and quadrupole couplings", "method": {"name": "r²SCAN", "program": "our DFT code", "known_error": "In our tests on 74 crystals, none a known magnet or with a U, 83 quadrupole couplings lay typically 10% from the measured ones, but small ones can be far off, and in four salts with nearly degenerate d orbitals Fe's Mössbauer splittings were mostly 1.6 to 3 times too large."}, "notes": ["The gradients are for atoms at rest. Vzz is the tensor's principal value of largest size. A coupling is the size of eQVzz/h, for the isotope's tabulated quadrupole moment Q (Stone, IAEA, INDC(NDS)-0833, 2021). A site's number counts its element's sites in the structure's order.", "Spin–orbit coupling is left out, which can move the gradients at and beside Pt. In our tests it moved some heavy elements' by next to nothing, and Bi's in Bi₂Se₃ by over half.", "The gradients are those of the magnetic state, whose order, uneven filling of the orbitals or slight distortion can give a site a gradient or an asymmetry that the structure's symmetry forbids. Where it makes a site's atoms differ, the largest is given. An NQR line leaves out the hyperfine field of that order, which would split it.", "The remaining notes are on the crystal's structure and ground state.", "Without a U, r²SCAN can turn an insulating sulfide or selenide with moments into a metal, as r²SCAN did GaV₄S₈ in our tests, though most such metals had no gap in HSE06 either.", "r²SCAN can give a metal moments that are too large, or that the real one lacks, and can choose the wrong order."], "caution": "Some of these results are doubtful; see the notes after them.", "structure": {"cell": {"a": 6.76, "b": 6.909, "c": 9.694}, "sites": [["Ni", "4c", 0.25, 0.25, 0.25], ["Ni", "4e", 0, 0.25, 0.6295], ["Pt", "4a", 0, 0, 0], ["S", "8h", 0, 0.0185, 0.2464], ["S", "8i", 0.2419, 0.25, 0.009]], "relaxed_in": "r²SCAN", "starting_structure": "a calculated one from the Alexandria database"}, "values": {"sites": {"Ni1": {"Vzz_1e21_V_per_m2": -2.05, "asymmetry": 0.68, "isotope": "61Ni", "quadrupole_coupling_size_MHz": 8.03, "highest_NQR_line_MHz": 4.31}, "Ni2": {"Vzz_1e21_V_per_m2": 2.65, "asymmetry": 0.3, "isotope": "61Ni", "quadrupole_coupling_size_MHz": 10.4, "highest_NQR_line_MHz": 5.26}, "Pt": {"Vzz_1e21_V_per_m2": null}, "S1": {"Vzz_1e21_V_per_m2": 4.56, "asymmetry": 0.34, "Vzz_axis": "along c (towards a neighbouring Pt)", "isotope": "33S", "quadrupole_coupling_size_MHz": 7.66, "highest_NQR_line_MHz": 3.9}, "S2": {"Vzz_1e21_V_per_m2": -5.0, "asymmetry": 0.3, "Vzz_axis": "along c (towards a neighbouring Ni)", "isotope": "33S", "quadrupole_coupling_size_MHz": 8.39, "highest_NQR_line_MHz": 4.26}}}, "ground_state": {"method": "r²SCAN", "program": "our DFT code", "energy_above_hull_meV_per_atom": 17, "magnetic_order": "ferrimagnetic"}, "notes_on_the_results": {"notes": ["In 10²¹ V/m², Vzz comes out as −7.31 (asymmetry 0.39) at Pt. That isn't given as a value, since it's what is left of large parts that cancel, on which our codes have disagreed.", "By Löwdin's projections, S1's p orbital along the axis of Vzz holds 1.46 electrons, and the two across it 1.57 each on average; S2's p orbital along the axis of Vzz holds 1.59 electrons, and the two across it 1.47 each on average. These counts move charge from anions to cations, so they compare only between sites with like neighbours, and to about 0.03 electron. In our tests an imbalance of under 0.2 electron followed the gradient poorly.", "The gradient at Ni1 and Ni2 is less sure than the known error says. In our repeats of gradients over 0.3 × 10²¹ V/m² that passed our other checks, our DFT code's and VASP's sizes differed by over a quarter at 17 of 48 sites of Ni and 12 of 44 of Ir, against 4% of all others.", "At Ni1 and Ni2, a coarser mesh of k-points may change the gradient by up to a quarter, or by 0.04 × 10²¹ V/m² where it is small."]}, "run_times": {"this_property": ["Our DFT code, r²SCAN single point with electric field gradients, 2 runs (14 atoms, spin-polarised): 94 s (400 k-points) and 2.5 min (10×10×10 k-mesh) on 16 vCPUs (AMD EPYC).", "Our DFT code, r²SCAN single point (14 atoms, 400 k-points, spin-polarised): 99 s on 16 vCPUs (AMD EPYC).", "Together these used 92 vCPU-minutes."]}}